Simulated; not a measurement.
{"formula": "Ba3CaRh2O9", "space_group": "C2/c", "property": "band gap", "method": {"name": "HSE06, without phonons or spin–orbit coupling", "program": "dft", "known_error": "In our one test on a magnet of a 4d or 5d metal HSE06's gap was about 2 eV wider than the measured one, and in 44 magnetic insulators of 3d metals it missed by 0.7 eV on average."}, "notes": ["The least direct gap is taken within one spin.", "Coordinates of k are in the reciprocal axes of the conventional cell.", "The remaining notes are on the crystal's structure and ground state.", "Without a U, r²SCAN can turn an insulating oxide or halide with moments into a metal.", "r²SCAN can give a metal moments that are too large, or that the real one lacks, and can choose the wrong order."], "caution": "Some of these results are doubtful; see the notes after them.", "values": {"band_gap_eV": 0.85, "gap_type": "indirect", "valence_top_at": "zone-boundary point k = (0.5, 0.5, 0)", "conduction_bottom_at": "Γ", "least_direct_gap_eV": 0.88, "least_direct_gap_at": "Γ"}, "structure": {"cell": {"a": 5.895, "b": 10.191, "c": 14.636, "beta": 91.43}, "sites": [["Ba", "4e", 0, 0.0027, 0.25], ["Ba", "8f", 0.0059, 0.3329, 0.5906], ["Ca", "4a", 0, 0, 0], ["Rh", "8f", 0.0117, 0.334, 0.1587], ["O", "4e", 0, 0.4834, 0.25], ["O", "8f", 0.0222, 0.1775, 0.0887], ["O", "8f", 0.2103, 0.4109, 0.4204], ["O", "8f", 0.223, 0.2599, 0.2572], ["O", "8f", 0.256, 0.4111, 0.0959]], "relaxed_in": "r²SCAN", "starting_structure": "a guess, made by putting other elements into another crystal's structure, and relaxing or resizing it with learned potentials"}, "ground_state": {"method": "r²SCAN", "program": "dft", "energy_above_hull_meV_per_atom": 0, "band_gap_eV": 0.0, "magnetic_order": "ferromagnetic", "kind_of_order_is_decided_in_this_method": false}, "notes_on_the_results": {"notes": ["Both edges belong to the minority spin.", "HSE06 can hold up moments and open a false gap in a compound of a 4d or 5d metal that is really a metal, as many ruthenates and molybdates are.", "The structure was relaxed as a metal's, since r²SCAN leaves it no gap.", "The remaining notes are on the crystal's structure and ground state.", "Learned potentials relaxed some other structures of this formula and put them higher, and DFT didn't calculate them, so one may still be lower.", "The magnetic order is undecided, since the lowest states are too close to rank with confidence.", "The ground state leaves out spin–orbit coupling, which is strong on Rh, and can change or remove the moments, and with them the order and any gap."]}, "run_times": {"this_property": ["HSE06 single point with band energies, 2 runs (30 atoms, 42 k-points, spin-polarised): 2.4 min (bands at 5 k-points) and 2.5 min (bands at 13 k-points) on 32 vCPUs (AMD EPYC).", "PBEsol+U single point, 5 runs (30 atoms, 9 k-points, spin-polarised): 21 to 39 s each on 4 vCPUs (AMD EPYC), summing to 2.5 min.", "PBEsol+U search for the lowest filling of the orbitals (30 atoms, 9 k-points, spin-polarised, light settings): 5.8 min on 4 vCPUs (AMD EPYC).", "HSE06 single point with band energies (30 atoms, 42 k-points, bands at 13 k-points, spin-polarised): 7.2 h on 32 vCPUs (AMD EPYC).", "Together these used 233 vCPU-hours."]}}